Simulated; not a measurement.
{"formula": "YScWO6", "space_group": "P-31c", "property": "band gap under pressure", "method": {"name": "r²SCAN, from cells of slightly less and more volume with the shape and atoms relaxed, at 0 K", "program": "dft", "known_error": "In our tests of r²SCAN on nine mostly stiff crystals without moments, the gap's dE/d ln V was on average 1.0 eV from the measured one and its dE/dP 7 meV per GPa, though a soft crystal's error per GPa can be many times that."}, "notes": ["The slopes leave out spin–orbit coupling, which can change them.", "The remaining notes are on the crystal's structure and ground state.", "In a wide-gap oxide of Ti, V, Nb, Ta, Mo or W, the gap in r²SCAN is typically 0 to 15% below the measured edge of absorption, by our tests.", "With spin–orbit coupling a gap in r²SCAN is usually too narrow, so it needn't be nearer the real one than the gap without."], "structure": {"cell": {"a": 5.259, "c": 9.581}, "sites": [["Y", "2b", 0, 0, 0], ["Sc", "2c", "1/3", "2/3", 0.25], ["W", "2d", "2/3", "1/3", 0.25], ["O", "12i", 0.0248, 0.3685, 0.6385]], "relaxed_in": "r²SCAN", "starting_structure": "a calculated one from the Alexandria database"}, "values": {"gap_slope_with_pressure_meV_per_GPa": 13.4, "gap_slope_with_log_volume_eV": -1.99, "least_direct_gap_slope_with_log_volume_eV": -2.09, "hydrostatic_bulk_modulus_GPa": 149}, "ground_state": {"method": "r²SCAN", "program": "dft", "energy_above_hull_meV_per_atom": 33, "band_gap_eV": 3.77, "band_gap_with_spin_orbit_eV": 3.65, "magnetic_order": "none"}, "notes_on_the_results": {"notes": ["With 2% less and more volume (steps of 0.02 in ln V), and the shape and atoms relaxed, the pressure changes by +3.10 and −2.86 GPa, which is a bulk modulus of 149 GPa. Each 1% of volume changes a by 0.19% and c by 0.61%.", "The r²SCAN gap changes by +38 meV when squeezed and by −42 meV when stretched, so dE/d ln V is −1.99 eV and dE/dP is 13.4 meV per GPa.", "The least direct gap changes by +42 meV when squeezed and by −42 meV when stretched, so its dE/d ln V is −2.09 eV and its dE/dP is 14.1 meV per GPa."]}, "run_times": {"this_property": ["r²SCAN relaxation in a fixed cell, 5 runs (18 atoms, 196 k-points): from 4 s (2 steps) to 21 s (4 steps) on 16 vCPUs, summing to 57 s.", "r²SCAN single point with band energies, 3 runs (18 atoms, 48 k-points): from 9 s (bands at 29 k-points) to 10 s (bands at 31 k-points) on 4 vCPUs (Intel Xeon), summing to 28 s.", "Together these used 17 vCPU-minutes."]}}